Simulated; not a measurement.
{"reaction": "[In(C₅H₇O₂)(H₂O)₄]²⁺ + C₅H₇O₂⁻ ⇌ [In(C₅H₇O₂)₂(H₂O)₂]⁺ + 2 H₂O", "what": "Binding of C₅H₇O₂⁻, to give In(III) with 2 × acetylacetonate, at a net charge of +1", "ligand": {"name": "acetylacetonate", "as_a_neutral_molecule": "C₅H₈O₂", "SMILES_without_its_movable_protons,_and_with_its_donors_numbered": "CC(=[O:1])[CH-:3]C(C)=[O:2]"}, "about": "An equilibrium in water at 25 °C and infinite dilution, of the sort that decides what wet etches, cleans and polishes dissolve and keep in solution. A complex here has one central atom, and is given in its lowest form found, with whatever number of bound waters that has. Ions and ligands are crossed to fill series, so many of these species would really precipitate, polymerise or react further, or form too slowly to be seen, and none of that is considered.", "series": ["Binding of C₅H₇O₂⁻, to give M(III) with 2 × acetylacetonate, at a net charge of +1", "Binding of L, with a charge of −1, to give In(III) with 2 × L, at a net charge of +1", "Binding of C₅H₇O₂⁻, to give In(III) with n × acetylacetonate, at a net charge of +3 − n"], "method": {"solvent": "There are two models of the water, both inside a continuum. The fuller one gives each solute 12 explicit outer waters, beyond any that are bound to its centre. The other has no outer waters. The continuum has no hydrogen bonds, and hydrates small or highly charged ions too weakly, so without outer waters a reaction that neutralises charge is often too favourable by many powers of ten.", "structures": "The learned potential OrbMol-v2, with a cheap continuum and corrections from DFT, searched the number of bound waters, the donors, the protons' places, the shape and the conformation. The lowest forms were then relaxed in B3LYP-D4 by PySCF, in C-PCM water with SMD's radii, with def2-SVP on H to F, def2-TZVP on heavier atoms (less the main groups' f functions), and diffuse functions on N, chalcogens and halogens. They were ranked by their free energy in ωB97M-V, the main method, less 8 kJ/mol for each bound water, which is our estimate of its gain from outer waters. The lowest was given outer waters, as were any close second and any likely form with one or two more bound waters, which may last only among outer ones. The lowest of those was then taken, by that method and the potential's vibrations, or by DFT's own where those were in doubt. It's used in every method. The model with no outer waters uses the form from which that cluster was begun, which needn't be its own lowest. Except under its clusters, a species is described below as it is with no outer waters.", "outer_waters": "The learned potential searched about 250 arrangements of the outer waters on that form, and B3LYP-D4 relaxed the whole of the likeliest cluster in which the solute keeps its protons and ligands. Its vibrations are from one-sided differences of DFT's forces, less the potential's estimate of their anharmonic error. A solute X has the chemical potential of X(H₂O)₁₂, less that of (H₂O)₁₂ at a twelfth of the liquid's concentration. One minimum so stands for the liquid's many arrangements. Bound waters may come off as it relaxes, which leaves more than 12 outer ones, and those further ones are subtracted at water's own chemical potential. The solute's conformation isn't searched again among the waters, so it may keep an inner hydrogen bond that they would really open. A free ligand, or an ion with only water's ligands, usually has the mean of two or three independent searches. Any CCSD(T) value with outer waters is ωB97M-V's, plus what CCSD(T) changes in the reaction without them, in which each proton is for this counted as H₃O⁺ less H₂O. There is none if a species has another form among the waters.", "free_energies": "All methods share the terms for nuclear motion: a rigid rotor with B3LYP-D4's unscaled harmonic vibrations, from differences of its forces, with Grimme's free-rotor entropy for modes under about 100 cm⁻¹. Small imaginary wavenumbers, which waters' nearly free turns often give, count as real. The terms include the spin's multiplicity and the symmetry number, which for a complex and its clusters is that of its donors on the nearest ideal polyhedron, halved if it's chiral and its ligand isn't. A linear complex has the whole molecule's, if that is larger. Other forms, conformers and orbital degeneracy aren't counted. Solutes are at 1 mol/L, and water is the pure liquid.", "energies": "Final energies are single points by PySCF, in the def2-TZVPD basis with density fitting, in SMD's continuum of water at 25 °C, with SMD18's radii for Br and I and at least 2 Å for each metal. Elements past Kr have def2's scalar-relativistic core potentials, and there is no other relativity, no spin–orbit coupling and no counterpoise correction. The second continuum is C-PCM, with 1.2 times the van der Waals radii (1.32 Å for H, and at least 2.4 Å for metals) and no surface tensions. The values in a vacuum are on the same structures. There most ions with two or more negative charges don't bind their last electrons, which only the basis holds in.", "water": "With outer waters, a water molecule's chemical potential is the step from (H₂O)₁₂ to (H₂O)₁₃, by the means of about 16 searches of each. Without them, it's that of one molecule in the continuum, at 55.34 mol/L.", "properties": "Charges, spins and Wiberg's bond orders are of ωB97M-V's orbitals in SMD, in intrinsic atomic orbitals that are built on the free atoms' Hartree–Fock orbitals. The frontier levels are that calculation's too, where the lowest empty one is often a diffuse state, and the dipole is about the centre of mass.", "tests": "Of 464 species that were searched again with twice the starts, 13 came out over 14 kJ/mol lower with outer waters, which is 2.5 powers of ten in a constant, and 13 as much higher. The largest fall was 25 kJ/mol. Of 925 searches of outer waters on ions that had several, 1 ended over 25 kJ/mol above their middle one, or the lower of two. Such a stray is left out, but wouldn't be noticed in a complex with a ligand, which nearly always has only one. In 189 reactions with no outer waters, ωB97M-V/def2-QZVPPD was 2.9 kJ/mol from the main method on average (4.2% of their free energies' mean size). In 189 reactions with no outer waters, ωB97M-V by Psi4 was 0.9 kJ/mol from the main method on average (1.3% of their free energies' mean size).", "runs": "The runs below include those on rival forms, whose warnings needn't apply to the forms that are used."}, "doubts": ["Some of these results are doubtful; see the notes after them."], "results": [{"model": "with 12 outer waters", "equation": "[In(C₅H₇O₂)(H₂O)₄]²⁺ + C₅H₇O₂⁻ ⇌ [In(C₅H₇O₂)₂(H₂O)₂]⁺ + 2 H₂O", "known_error": "Against 553 binding constants that were measured, or follow from measured constants, ωB97M-V's values with 12 outer waters were 2.5 powers of ten off on average (50% of their mean size), with a mean error of +1.8. The other methods' average misses were: PBE0-D3(BJ) 3.3, r²SCAN-D4 2.9, CCSD(T) 2.5 (on 131). Between like-charged cases that differ only in the ion or the ligand, the 2741 changes were off by 67% of their measured mean size, and 92% of the 1754 of a power of ten or more had the right sign. Within one oxidation state, the 2708 changes were off by 67% of their measured mean size, and 92% of the 1736 of a power of ten or more had the right sign. The check of ωB97M-V, whose marks were 2 powers of ten, 50% and 85%, was missed. For the 172 with a ligand that we class, like this one, as binding by two donors, the mean error was +2.3, with a standard deviation of 1.8. For the 137 with this case's charges, the mean error was +1.3, with a standard deviation of 2.0. For the 17 with this ion, the mean error was +0.4, with a standard deviation of 2.4. For the 27 with this ligand, the mean error was +2.8, with a standard deviation of 1.5.", "scatter": "Independent searches of one solute's outer waters scatter by about 6 kJ/mol, which here is a standard deviation of about 1.5 in the value.", "log₁₀ K of binding": {"ωB97M-V": 7.0, "PBE0-D3(BJ)": 6.8, "r²SCAN-D4": 6.6}, "agreement": "The 3 methods agree in sign, and span 0.4, or 6% of ωB97M-V's value. They share the structures and the model of the water, whose errors aren't in that spread."}, {"model": "with no outer waters", "equation": "[In(C₅H₇O₂)(H₂O)₄]²⁺ + C₅H₇O₂⁻ ⇌ [In(C₅H₇O₂)₂(H₂O)₂]⁺ + 2 H₂O", "known_error": "Against 553 binding constants that were measured, or follow from measured constants, ωB97M-V's values with no outer waters were 9.3 powers of ten off on average (185% of their mean size), with a mean error of +9.3. The other methods' average misses were: PBE0-D3(BJ) 10.0, r²SCAN-D4 10.1, LC-ωPBE-D3(BJ) 10.4, CCSD(T) 9.1 (on 188). Between like-charged cases that differ only in the ion or the ligand, the 2741 changes were off by 121% of their measured mean size, and 93% of the 1754 of a power of ten or more had the right sign. Within one oxidation state, the 2708 changes were off by 120% of their measured mean size, and 93% of the 1736 of a power of ten or more had the right sign. The check of ωB97M-V, whose marks were 2 powers of ten, 50% and 85%, was missed. For the 172 with a ligand that we class, like this one, as binding by two donors, the mean error was +9.8, with a standard deviation of 4.6. For the 137 with this case's charges, the mean error was +7.7, with a standard deviation of 4.2. For the 17 with this ion, the mean error was +11.2, with a standard deviation of 5.1. For the 27 with this ligand, the mean error was +10.1, with a standard deviation of 3.0.", "log₁₀ K of binding": {"ωB97M-V": 17.5, "PBE0-D3(BJ)": 17.3, "r²SCAN-D4": 17.2, "LC-ωPBE-D3(BJ)": 18.0}, "agreement": "The 4 methods agree in sign, and span 0.8, or 5% of ωB97M-V's value. They share the structures and the model of the water, whose errors aren't in that spread.", "in_another_continuum": {"ωB97M-V in C-PCM": 25.5}}], "free_energy's_parts_kJ_per_mol": {"ωB97M-V energy in a vacuum": -895.5, "ωB97M-V SMD solvation": 803.0, "B3LYP-D4 nuclear motion, with spin and symmetry": -7.4, "total with no outer waters": -99.9, "ωB97M-V change to the model with outer waters": 59.8, "total with 12 outer waters": -40.2}, "species": [{"species": "[In(C₅H₇O₂)(H₂O)₄]²⁺", "spin": "singlet", "coordination_number": 6, "shape": "octahedral", "opposite_each_other": ["H₂O and H₂O", "H₂O and carbonyl O of C₅H₇O₂", "H₂O and carbonyl O of C₅H₇O₂"], "bonds_to_the_centre": [{"donor": "carbonyl O of C₅H₇O₂", "B3LYP-D4_lengths_Å": [2.118, 2.12], "ωB97M-V_bond_orders": [0.41, 0.41]}, {"donor": "H₂O", "B3LYP-D4_lengths_Å": [2.211, 2.211, 2.23, 2.235], "ωB97M-V_bond_orders": [0.31, 0.31, 0.3, 0.3]}], "ωB97M-V_charges_e": {"In": 1.69, "C₅H₇O₂": -0.44, "H₂O, on average": 0.19}, "most_positive_proton": {"on": "O", "ωB97M-V_charge_e": 0.448, "B3LYP-D4_bond_length_Å": 0.974}, "ωB97M-V_levels_eV": {"highest filled": -9.278, "lowest empty": 0.005}, "ωB97M-V_dipole_D": 10.82, "ωB97M-V_SMD_solvation_energy_kJ_per_mol": -884.2, "B3LYP-D4_zero_point_energy_kJ_per_mol": 552.3, "symmetry_number": 2, "searched": {"relaxations by the learned potential": 660, "constitutions ranked by DFT": 59, "forms that DFT began to relax": 9}, "other_forms": [{"form": "[In(C₅H₇O₂)(H₂O)₅]²⁺", "spin": "singlet", "shape": "capped trigonal prismatic", "donors": {"carbonyl O of C₅H₇O₂": 2, "H₂O": 5}, "free_energy_above_it_with_no_outer_waters_kJ_per_mol": {"ωB97M-V": 14.2, "PBE0-D3(BJ)": 20.5, "r²SCAN-D4": 11.8, "LC-ωPBE-D3(BJ)": 22.7}}], "forms_compared_with_outer_waters": {"about": "Each is from its own search, and as DFT left it. Their free energies are by ωB97M-V and the learned potential's vibrations, and are unsure by about 10 kJ/mol. ", "forms": [{"form": "[In(C₅H₇O₂)(H₂O)₄]²⁺", "spin": "singlet", "shape": "octahedral", "donors": {"carbonyl O of C₅H₇O₂": 2, "H₂O": 4}, "free_energy_kJ_per_mol": 0}, {"form": "[In(C₅H₇O₂)(H₂O)₅]²⁺", "spin": "singlet", "shape": "pentagonal bipyramidal", "donors": {"carbonyl O of C₅H₇O₂": 2, "H₂O": 5}, "free_energy_kJ_per_mol": 24}]}, "its_clusters_with_outer_waters": [{"hydrogen_bonds_given_to_the_outer_waters": 8, "hydrogen_bonds_taken_from_them": 3, "ωB97M-V_charge_on_them_e": 0.59, "B3LYP-D4_bonds_to_the_centre_Å": {"carbonyl O of C₅H₇O₂": [2.16, 2.164], "H₂O": [2.196, 2.197, 2.21, 2.211]}, "ωB97M-V_chemical_potential_less_that_with_no_outer_waters_kJ_per_mol": -49.4}]}, {"species": "C₅H₇O₂⁻", "spin": "singlet", "ωB97M-V_most_negative_donor's_charge_e": -0.73, "ωB97M-V_levels_eV": {"highest filled": -7.917, "lowest empty": 1.159}, "ωB97M-V_dipole_D": 3.38, "ωB97M-V_SMD_solvation_energy_kJ_per_mol": -252.1, "B3LYP-D4_zero_point_energy_kJ_per_mol": 285.4, "symmetry_number": 1, "searched": {"relaxations by the learned potential": 176, "constitutions ranked by DFT": 1, "forms that DFT began to relax": 3}, "its_clusters_with_outer_waters": [{"hydrogen_bonds_given_to_the_outer_waters": 0, "hydrogen_bonds_taken_from_them": 6, "ωB97M-V_charge_on_them_e": -0.41, "ωB97M-V_chemical_potential_less_that_with_no_outer_waters_kJ_per_mol": -14.3}, {"hydrogen_bonds_given_to_the_outer_waters": 0, "hydrogen_bonds_taken_from_them": 5, "ωB97M-V_charge_on_them_e": -0.37, "ωB97M-V_chemical_potential_less_that_with_no_outer_waters_kJ_per_mol": -11.1}, {"hydrogen_bonds_given_to_the_outer_waters": 0, "hydrogen_bonds_taken_from_them": 5, "ωB97M-V_charge_on_them_e": -0.37, "ωB97M-V_chemical_potential_less_that_with_no_outer_waters_kJ_per_mol": -7.1}]}, {"species": "[In(C₅H₇O₂)₂(H₂O)₂]⁺", "spin": "singlet", "coordination_number": 6, "shape": "octahedral", "opposite_each_other": ["H₂O and carbonyl O of C₅H₇O₂", "H₂O and carbonyl O of C₅H₇O₂", "carbonyl O of C₅H₇O₂ and carbonyl O of C₅H₇O₂"], "bonds_to_the_centre": [{"donor": "carbonyl O of C₅H₇O₂", "B3LYP-D4_lengths_Å": [2.129, 2.132, 2.142, 2.144], "ωB97M-V_bond_orders": [0.4, 0.39, 0.38, 0.38]}, {"donor": "H₂O", "B3LYP-D4_lengths_Å": [2.262, 2.262], "ωB97M-V_bond_orders": [0.27, 0.28]}], "ωB97M-V_charges_e": {"In": 1.6, "C₅H₇O₂, on average": -0.47, "H₂O, on average": 0.17}, "most_positive_proton": {"on": "O", "ωB97M-V_charge_e": 0.44, "B3LYP-D4_bond_length_Å": 0.973}, "ωB97M-V_levels_eV": {"highest filled": -9.13, "lowest empty": 0.268}, "ωB97M-V_dipole_D": 8.7, "ωB97M-V_SMD_solvation_energy_kJ_per_mol": -271.6, "B3LYP-D4_zero_point_energy_kJ_per_mol": 714.4, "symmetry_number": 1.0, "searched": {"relaxations by the learned potential": 308, "constitutions ranked by DFT": 32, "forms that DFT began to relax": 9}, "other_forms": [{"form": "[In(C₅H₇O₂)₂(H₂O)₃]⁺", "spin": "singlet", "shape": "capped trigonal prismatic", "donors": {"carbonyl O of C₅H₇O₂": 4, "H₂O": 3}, "free_energy_above_it_with_no_outer_waters_kJ_per_mol": {"ωB97M-V": 17.5, "PBE0-D3(BJ)": 25.4, "r²SCAN-D4": 16.3, "LC-ωPBE-D3(BJ)": 27.0}}], "B3LYP-D4_harmonic_wavenumbers_cm⁻¹": "21 25 34 48 78 88 88 96 102 104 105 114 120 132 135 150 163 168 169 178 208 228 246 258 270 305 332 418 422 444 446 452 475 573 574 582 586 606 619 671 672 682 684 820 822 947 948 964 966 1026 1027 1032 1032 1037 1038 1039 1041 1226 1228 1288 1289 1352 1353 1357 1357 1371 1377 1420 1421 1421 1422 1433 1433 1440 1443 1556 1556 1580 1581 1582 1594 3035 3036 3036 3036 3110 3110 3111 3111 3161 3161 3161 3161 3222 3222 3730 3732 3804 3806", "B3LYP-D4_atoms_Å": "In 0.000 0.000 0.000; C 1.379 3.971 1.403; C 0.423 2.872 1.033; O 0.980 1.797 0.596; C -0.960 3.080 1.180; C -2.001 2.182 0.882; C -3.427 2.604 1.101; O -1.852 0.991 0.422; H 0.865 4.867 1.771; H 2.072 3.599 2.175; H 1.987 4.230 0.521; H -1.260 4.054 1.565; H -3.506 3.622 1.501; H -3.971 2.541 0.144; H -3.909 1.896 1.794; C -1.677 -3.707 -1.751; C -1.088 -2.325 -1.703; O -0.850 -1.883 -0.517; C -0.845 -1.635 -2.903; C -0.306 -0.343 -3.057; C -0.130 0.225 -4.437; O 0.066 0.429 -2.100; H -1.868 -4.046 -2.776; H -2.618 -3.717 -1.178; H -0.988 -4.409 -1.253; H -1.107 -2.159 -3.821; H -0.464 -0.466 -5.221; H -0.694 1.169 -4.512; H 0.933 0.471 -4.591; O 2.089 -0.852 -0.160; O -0.033 -0.768 2.127; H 2.637 -0.739 0.636; H 2.100 -1.806 -0.353; H 0.516 -1.555 2.287; H 0.262 -0.106 2.776", "forms_compared_with_outer_waters": {"about": "Each is from its own search, and as DFT left it. Their free energies are by ωB97M-V and the learned potential's vibrations, and are unsure by about 10 kJ/mol. ", "forms": [{"form": "[In(C₅H₇O₂)₂(H₂O)₂]⁺", "spin": "singlet", "shape": "octahedral", "donors": {"carbonyl O of C₅H₇O₂": 4, "H₂O": 2}, "free_energy_kJ_per_mol": 0}, {"form": "[In(C₅H₇O₂)₂(H₂O)₃]⁺", "spin": "singlet", "shape": "pentagonal bipyramidal", "donors": {"carbonyl O of C₅H₇O₂": 4, "H₂O": 3}, "free_energy_kJ_per_mol": 16}]}, "its_clusters_with_outer_waters": [{"hydrogen_bonds_given_to_the_outer_waters": 4, "hydrogen_bonds_taken_from_them": 3, "ωB97M-V_charge_on_them_e": 0.2, "B3LYP-D4_bonds_to_the_centre_Å": {"carbonyl O of C₅H₇O₂": [2.146, 2.159, 2.162, 2.175], "H₂O": [2.179, 2.191]}, "ωB97M-V_chemical_potential_less_that_with_no_outer_waters_kJ_per_mol": -18.6}], "the_first_cluster's_B3LYP-D4_atoms_Å": "In 0.000 0.000 0.000; C 1.334 3.907 1.694; C 0.386 2.842 1.224; O 0.944 1.740 0.860; C -0.997 3.093 1.226; C -2.035 2.196 0.914; C -3.462 2.625 1.097; O -1.872 0.990 0.497; H 0.819 4.832 1.980; H 1.904 3.522 2.556; H 2.063 4.119 0.895; H -1.304 4.084 1.558; H -3.551 3.688 1.352; H -4.030 2.408 0.179; H -3.910 2.022 1.905; C -2.251 -2.951 -2.454; C -1.490 -1.696 -2.136; O -0.967 -1.662 -0.955; C -1.382 -0.683 -3.097; C -0.660 0.526 -2.991; C -0.614 1.459 -4.169; O -0.012 0.916 -1.958; H -2.724 -2.912 -3.442; H -3.016 -3.117 -1.679; H -1.561 -3.809 -2.413; H -1.886 -0.863 -4.046; H -1.191 1.087 -5.024; H -1.001 2.445 -3.862; H 0.436 1.605 -4.470; O 1.996 -0.843 -0.323; O -0.234 -0.956 1.944; H 2.601 -0.573 0.414; H 2.066 -1.836 -0.463; H 0.391 -1.683 2.169; H -0.310 -0.335 2.730; O -0.557 -3.945 0.518; H -1.367 -3.952 1.080; H -0.703 -3.154 -0.052; O -0.690 0.689 3.945; H -1.604 0.339 4.126; H -0.187 0.525 4.757; O 4.151 -4.733 0.573; H 3.744 -5.038 1.421; H 4.866 -4.135 0.839; O -2.254 -3.004 4.726; H -2.423 -3.288 3.800; H -1.275 -2.913 4.792; O 2.767 -5.511 2.843; H 3.242 -5.438 3.685; H 2.180 -4.723 2.811; O 3.276 0.463 1.661; H 3.160 0.106 2.554; H 2.530 1.093 1.539; O -2.826 -3.531 2.036; H -3.593 -4.102 1.879; H -3.109 -2.626 1.755; O 2.192 -3.431 -0.836; H 2.908 -3.890 -0.327; H 1.373 -3.879 -0.568; O -3.140 -0.432 4.195; H -2.860 -1.338 4.476; H -3.381 -0.550 3.249; O 0.520 -2.669 4.917; H 0.637 -1.713 5.028; H 0.864 -2.855 4.017; O -3.588 -0.937 1.457; H -4.475 -0.807 1.090; H -3.018 -0.261 1.020; O 1.308 -3.184 2.272; H 2.071 -2.897 1.745; H 0.649 -3.542 1.608"}], "notes_on_the_results": {"doubts": ["[In(C₅H₇O₂)(H₂O)₄]²⁺: It has an imaginary wavenumber of 102i cm⁻¹, which was counted as real, so it may not be a minimum."]}, "run_times": ["a search by a learned potential (OrbMol-v2, with a cheap continuum), with single points by B3LYP-D4 in C-PCM water in PySCF (33 atoms): 580 s on 16 vCPUs (AMD EPYC).", "relaxation of the likeliest forms by B3LYP-D4 in C-PCM water, in PySCF, 2 runs (27 to 30 atoms): 236 to 1,259 s each on 8 vCPUs (AMD EPYC).", "a search by a learned potential (OrbMol-v2, with a cheap continuum), with single points and forces by B3LYP-D4 in C-PCM water in PySCF, 3 runs (33 to 44 atoms): 580 to 2,382 s each on 16 vCPUs (AMD EPYC, Intel Xeon).", "a search by a learned potential (OrbMol-v2, with a cheap continuum), with single points by B3LYP-D4 in C-PCM water in PySCF, 2 runs (3 to 14 atoms): 18 to 142 s each on 8 vCPUs (AMD EPYC).", "relaxation of the likeliest forms by B3LYP-D4 in C-PCM water, in PySCF, 2 runs (3 to 14 atoms): 17 to 129 s each on 4 vCPUs (AMD EPYC).", "vibrations by B3LYP-D4 in C-PCM water, in PySCF, 2 runs (3 to 14 atoms): 5 to 218 s each on 4 vCPUs (AMD EPYC).", "def2-TZVPD single points in PySCF, in four functionals in SMD water, and in ωB97M-V also in C-PCM and a vacuum, 6 runs (3 to 27 atoms): 11 to 1,209 s each on 4 vCPUs (AMD EPYC).", "def2-TZVPD single points in PySCF, in four functionals in SMD water, and in ωB97M-V also in C-PCM and a vacuum, 4 runs (30 to 35 atoms): 597 to 1,790 s each on 8 vCPUs (AMD EPYC, Intel Xeon).", "vibrations by B3LYP-D4 in C-PCM water, in PySCF, 2 runs (27 to 30 atoms): 915 to 1,137 s each on 16 vCPUs (AMD EPYC).", "a search of outer waters by a learned potential (OrbMol-v2, with a cheap continuum), 7 runs (50 to 74 atoms): 949 to 1,868 s each on 32 vCPUs (AMD EPYC, Intel Xeon).", "relaxation with outer waters by B3LYP-D4 in C-PCM water, in PySCF, 4 runs (50 to 63 atoms): 524 to 1,222 s each on 16 vCPUs (AMD EPYC).", "def2-TZVPD single points in PySCF, in three functionals in SMD water, 2 runs (63 to 66 atoms): 1,123 to 1,142 s each on 32 vCPUs (AMD EPYC, Intel Xeon).", "relaxation with outer waters by B3LYP-D4 in C-PCM water, in PySCF, 3 runs (66 to 74 atoms): 829 to 2,015 s each on 32 vCPUs (AMD EPYC).", "vibrations with outer waters by B3LYP-D4 in C-PCM water, in PySCF, 14 runs (50 to 71 atoms): 952 to 4,112 s each on 32 vCPUs (AMD EPYC, Intel Xeon).", "def2-TZVPD single points in PySCF, in three functionals in SMD water, 3 runs (50 atoms): 1,127 to 1,220 s each on 16 vCPUs (AMD EPYC).", "relaxation of the likeliest forms by B3LYP-D4 in C-PCM water, in PySCF (38 atoms): 1,663 s on 16 vCPUs (AMD EPYC).", "def2-TZVPD single points in PySCF, in four functionals in SMD water, and in ωB97M-V also in C-PCM and a vacuum (38 atoms): 1,152 s on 16 vCPUs (AMD EPYC).", "vibrations by B3LYP-D4 in C-PCM water, in PySCF, 2 runs (35 to 38 atoms): 1,008 to 1,983 s each on 32 vCPUs (AMD EPYC, Intel Xeon).", "def2-TZVPD single points in PySCF, in three functionals in SMD water, 2 runs (71 to 74 atoms): 1,482 to 3,804 s each on 60 vCPUs (AMD EPYC, Intel Xeon)."]}